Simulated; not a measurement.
{"formula": "Cs3RbRu2O8", "space_group": "P-3m1", "property": "a calculation that gave no result", "of": {"calculation": "magnetocrystalline anisotropy", "settings": {"functional": "r2SCAN", "self-consistent": false}}, "method": {"name": "magnetocrystalline anisotropy, for the crystal as relaxed in r²SCAN", "program": "dft"}, "notes": ["The remaining notes are on the crystal's structure and ground state.", "r²SCAN can choose the wrong magnetic order, or give one to a crystal that really has none."], "caution": "The crystal's structure or ground state is in some doubt; see the notes after the results.", "structure": {"cell": {"a": 6.5, "c": 8.474}, "sites": [["Cs", "1a", 0, 0, 0], ["Cs", "2d", "1/3", "2/3", 0.3394], ["Rb", "1b", 0, 0, 0.5], ["Ru", "2d", "1/3", "2/3", 0.793], ["O", "2d", "1/3", "2/3", 0.9991], ["O", "6i", 0.1874, 0.8126, 0.712]], "relaxed_in": "r²SCAN", "starting_structure": "a calculated one from the Alexandria database"}, "ground_state": {"method": "r²SCAN", "program": "dft", "energy_above_hull_meV_per_atom": 3, "magnetic_order": "antiferromagnetic"}, "notes_on_the_results": {"notes": ["The anisotropy is not settled, since second variation couldn't be solved, and self-consistent runs alone aren't made for an order of so low a symmetry. The finest k-mesh has 24 points, with a smearing of 0.05 eV.", "The remaining notes are on the crystal's structure and ground state.", "Without a U, the gap in r²SCAN of a compound with moments on an open d shell can be several times too narrow.", "The ground state leaves out spin–orbit coupling, which is strong on Ru, and can change or remove the moments, and with them the order and any gap."]}, "run_times": {"this_calculation": ["r²SCAN single point with force-theorem magnetic anisotropy, stopped by an error (28 atoms, 24 k-points, spin-polarised): 1.9 min on 16 vCPUs (Intel Xeon).", "r²SCAN single point (28 atoms, 24 k-points, spin-polarised): 31 s on 16 vCPUs (AMD EPYC).", "pymatgen, Ewald sums of magnetic dipoles: 1 s on 4 vCPUs (AMD EPYC).", "Together these used 38 vCPU-minutes."]}}